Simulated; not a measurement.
{"material": "amorphous Nb₂O₅", "defect": "Pb in place of Nb", "method": "These results are calculated by density functional theory, in the hybrid HSE06 unless a key names another functional. The film is modelled by 6 periodic cells, with no surface, which were chosen from 8 for a low energy and a wide gap. First the learned potential PET-MAD-S 1.6 quenched them from the melt at about 60 K/ps, with springs to keep hot anions from pairing. r²SCAN then aged each by keeping whichever of over 100 local disturbances lowered it, and r²SCAN+rVV10 relaxed it to zero stress. Plain r²SCAN then relaxed its atoms once more. Each site is a random Nb atom of a cell. The film only relaxes about the defect, and isn't melted or annealed with it, so an impurity that was there during growth may be bonded otherwise. Our plane-wave PAW DFT code relaxed each charge at fixed volume and spin, first in r²SCAN (500 eV) from distorted starts and from the neighbouring charges' structures, and then in HSE06 (450 eV) from the best of those, at Γ. Spin–orbit coupling and zero-point motion are left out. Charged cells have Kumagai and Oba's correction, and vertical levels that of Gake et al., both in our own code, with the film's dielectric constants from perturbation theory in r²SCAN, at Γ in one to three of its cells.", "known_error": "In our tests, mostly on vacancies, H and main-group guests in oxides and nitrides, a site's thermodynamic level in HSE06 moved by 0.05 eV in VASP at the same structures (root mean square), by 0.2 in a cell four times as large, and by 0.2 with 60% more starts, which moved a mean of six sites by 0.1. Most hardly moved, and a few by 1 eV or more. Those starts moved HSE06's vertical levels by 0.4 eV, and formation energies in both HSE06 and r²SCAN by 0.2, apart from two sites in Si₃N₄. Where we compared them, HSE06's gaps of such cells lay from about 1.5 eV under measured ones (SiO₂ and AlN) to about 1 over (Nb₂O₅), so whether a level near an edge is in a real film's gap isn't settled.", "check_against_measurements": "In HSE06, eleven vertical levels in amorphous oxides were 0.9 eV from measured absorption, photoemission and detrapping energies (root mean square), which misses our bar of 0.6, though an absorption also has the attraction that these leave out. The error in a change was 1.2 eV, against 2.1 for predicting none. HSE06's thermodynamic levels in two silicate glasses failed against redox potentials in melts: under 80% of pairs were in order, and changes were worse than predicting none. A melt compensates each charge and these cells don't, and the errors follow the defect's charge, by about 1 eV for each unit.", "warnings": ["Some of these results are doubtful; see the notes after them."], "definitions": "A level is the Fermi level at which two relaxed charges are equal in energy, whatever barrier lies between them. A vertical level keeps the atoms of its first charge, and has no attraction between electron and hole. Each method's edges are its own highest filled and lowest empty levels of the same cell with nothing added. They can be tail states, and they and the film's own traps can lie on the miscoordinated atoms that a fast quench leaves. U is the level at which a charge gains an electron less that at which it loses one. It is given only at sites where every carrier is on or beside the defect, and the spin on the Pb changes in both steps with no bond between anions made or broken, so its mean needn't be the difference of the mean levels. A carrier counts as spread if under about half of it lies in a sphere of 15 atoms' volume. So small a cell can't hold a shallow, hydrogen-like state. A state with no unpaired electron is spin-restricted. Each method has its own state of each charge, which is the lowest that it found, except that one with a spread carrier has to be 0.7 eV lower to count, and one with a carrier trapped elsewhere 0.5 eV. Charges that weren't tried can be lower, as the film itself can trap further carriers. A bond is any contact within 0.45 Å of the covalent radii's sum that no third atom bridges at over 80°. Formation energies have the Fermi level at the method's own valence edge, and exchange atoms with fcc Pb and bcc Nb. They leave out what the glass itself gained, where undoing the defect shows a gain. If the Pb held all the change, its formal valence would be the charge plus 5. An atom's spin or share is that in its Voronoi cell.", "charges_tried": ["0", "−1", "−2", "−3"], "site": "5 of 6", "place_angstrom": [7.55, 4.98, 6.65], "bonds_of_the_Nb_that_was_there_in_r2scan": "O at 1.78, O at 1.91, O at 1.92, O at 1.96, O at 2.13 Å", "the_host_cells_atoms_by_number_of_bonds_in_r2scan": {"Nb": {"4": 1, "5": 11, "6": 17, "7": 1}, "O": {"1": 2, "2": 53, "3": 20}}, "structure_before_relaxing_made_from_the_r2scan_host": {"lattice_angstrom": [[11.765, 0.346, 0.463], [0.338, 11.772, 0.193], [0.458, 0.195, 11.737]], "positions_angstrom": {"Nb1": [0.79, 10.2, 6.24], "Nb2": [12.47, 1.19, 11.89], "Nb3": [1.49, 6.69, 4.78], "Nb4": [5.29, 5.58, -1.07], "Nb5": [4.36, 4.09, 1.73], "Nb6": [2.2, 2.2, 2.09], "Nb7": [11.24, 4.15, 4.34], "Nb8": [8.35, 6.76, 0.3], "Nb9": [4.8, 3.25, 8.21], "Nb10": [9.08, 1.04, 11.5], "Nb11": [4.01, 11.77, 6.88], "Nb12": [5.08, 6.5, 4.51], "Nb13": [8.34, 4.84, 3.07], "Nb14": [8.82, 11.55, 6.56], "Nb15": [6.08, 11.18, 3.95], "Nb16": [5.52, 1.91, 11.16], "Nb17": [8.27, 1.8, 3.25], "Nb18": [3.33, 7.57, 1.54], "Nb19": [2.2, 5.88, 8.24], "Nb20": [0.61, 7.03, 11.44], "Nb21": [7.99, 2.19, 8.16], "Nb22": [2.38, 4.13, 10.76], "Nb23": [0.87, 10.51, 2.73], "Nb24": [4.65, 8.54, 8.69], "Nb25": [7.08, 8.17, 2.81], "Nb26": [10.36, 7.91, 3.52], "Nb27": [7.58, 8.54, 6.24], "Nb28": [1.49, 10.06, 9.87], "Nb29": [3.66, 10.77, 0.98], "O30": [5.0, 7.68, 2.79], "O31": [10.03, 5.67, 3.71], "O32": [2.4, 11.08, 11.59], "O33": [6.15, 8.44, 7.46], "O34": [8.79, 1.87, 9.79], "O35": [7.27, 10.56, 5.39], "O36": [6.18, 8.22, 4.78], "O37": [1.01, 4.97, 4.19], "O38": [5.41, 7.64, 10.11], "O39": [1.24, 6.86, 9.46], "O40": [8.56, 4.01, 7.96], "O41": [12.62, 10.05, 8.58], "O42": [7.14, 1.39, 11.82], "O43": [10.91, 3.61, 5.91], "O44": [2.01, 7.26, 0.27], "O45": [4.13, 2.13, 1.07], "O46": [5.83, 4.9, 9.09], "O47": [11.71, 11.99, 1.97], "O48": [2.35, 9.48, 2.19], "O49": [8.15, 4.3, 5.12], "O50": [5.01, 11.99, 11.35], "O51": [-0.39, 7.15, 4.54], "O52": [7.17, 3.37, 2.74], "O53": [10.77, 10.81, 6.53], "O54": [2.12, 0.3, 1.94], "O55": [8.61, 5.14, 1.19], "O56": [8.76, 0.69, 4.69], "O57": [9.37, 1.28, 7.24], "O58": [3.56, 5.47, 10.35], "O59": [3.63, 4.52, 7.63], "O60": [12.64, 12.24, 10.32], "O61": [10.8, 1.99, 11.67], "O62": [3.57, 7.28, 7.94], "O63": [3.97, 2.9, 10.03], "O64": [6.37, 3.26, 7.07], "O65": [7.06, 0.58, 7.3], "O66": [2.55, 4.09, 1.18], "O67": [3.44, 6.8, 5.23], "O68": [3.22, 9.37, 9.68], "O69": [2.2, 11.53, 6.79], "O70": [5.84, 5.68, 6.0], "O71": [1.29, 6.07, 6.66], "O72": [4.59, 11.41, 5.15], "O73": [4.83, 11.02, 2.43], "O74": [0.92, 5.17, 11.52], "O75": [8.89, 7.62, 2.11], "O76": [12.29, 9.37, 11.46], "O77": [0.57, 2.5, 2.91], "O78": [7.6, 6.19, 10.76], "O79": [6.26, 2.19, 9.37], "O80": [4.62, 9.24, 12.29], "O81": [9.64, 3.17, 3.31], "O82": [1.54, 4.19, 9.13], "O83": [4.03, 1.69, 7.37], "O84": [4.74, 5.02, 3.33], "O85": [11.38, 7.35, 1.97], "O86": [6.39, 1.06, 3.55], "O87": [2.25, 7.05, 3.0], "O88": [1.86, 2.34, 11.74], "O89": [3.43, 2.86, 3.23], "O90": [4.37, 5.96, 0.87], "O91": [8.67, 0.84, 1.8], "O92": [1.03, 11.16, 4.41], "O93": [6.87, 7.86, 0.9], "O94": [7.15, 10.0, 2.79], "O95": [8.67, 8.35, 4.41], "O96": [5.46, 3.9, 0.05], "O97": [7.09, 6.17, 3.48], "O98": [10.44, 7.38, 11.3], "O99": [9.7, 11.16, 11.33], "O100": [4.34, -1.3, 7.75], "O101": [11.19, 9.64, 3.36], "O102": [1.41, 8.65, 5.49], "O103": [8.65, 9.69, 7.24], "O104": [8.22, 6.78, 6.69], "Pb105": [7.55, 4.98, 6.65]}}, "gap_in_hse06_ev": 4.34, "gap_in_r2scan_ev": 3.25, "levels": [{"charges": "0/−1", "above_valence_edge_in_hse06_ev": 0.89, "below_conduction_edge_in_hse06_ev": 3.45, "above_valence_edge_in_r2scan_ev": 0.21, "notes_on_hse06": ["Here the spin changes on the atoms beside the Pb, and hardly on the Pb itself."]}, {"charges": "−1/−2", "above_valence_edge_in_hse06_ev": 2.8, "below_conduction_edge_in_hse06_ev": 1.54, "above_valence_edge_in_r2scan_ev": 2.02}, {"charges": "−2/−3", "above_valence_edge_in_hse06_ev": 1.94, "below_conduction_edge_in_hse06_ev": 2.4, "above_valence_edge_in_r2scan_ev": 1.33}, {"charges": "−1/−3", "above_valence_edge_in_hse06_ev": 2.37, "below_conduction_edge_in_hse06_ev": 1.97, "above_valence_edge_in_r2scan_ev": 1.67}], "vertical_levels": [{"from_charge": "0", "to_charge": "−1", "above_valence_edge_in_hse06_ev": 2.57, "below_conduction_edge_in_hse06_ev": 1.77}, {"from_charge": "−1", "to_charge": "−2", "above_valence_edge_in_hse06_ev": 4.12, "below_conduction_edge_in_hse06_ev": 0.21}, {"from_charge": "−2", "to_charge": "−1", "above_valence_edge_in_hse06_ev": 1.41, "below_conduction_edge_in_hse06_ev": 2.93}, {"from_charge": "−2", "to_charge": "−3", "above_valence_edge_in_hse06_ev": 3.3, "below_conduction_edge_in_hse06_ev": 1.04}, {"from_charge": "−3", "to_charge": "−2", "above_valence_edge_in_hse06_ev": 0.8, "below_conduction_edge_in_hse06_ev": 3.54}], "u_by_charge_in_hse06_ev": {"−2": -0.86}, "states_in_hse06": [{"charge": "0", "unpaired_electrons": 1, "carriers": "on or beside the defect", "lowest_of_the_charges_tried_at_fermi_levels": "below 0.89 eV", "formation_energy_in_r2scan_ev": 8.78, "bonds_of_the_added_Pb": "O at 2.03, O at 2.07, O at 2.08, O at 2.10, O at 2.21 Å", "atoms_with_most_spin": [{"atom": "O64", "spin": 0.53, "from_the_added_atom_angstrom": 2.2, "bonds": "Nb at 2.17, Nb at 2.18, Pb at 2.21 Å"}, {"atom": "O40", "spin": 0.52, "from_the_added_atom_angstrom": 2.1, "bonds": "Nb at 1.99, Pb at 2.07 Å"}], "other_minima": [{"uncorrected_energy_over_this_in_hse06_ev": -0.21, "unpaired_electrons": 1, "carriers": "some trapped elsewhere in the film"}, {"uncorrected_energy_over_this_in_hse06_ev": 0.35, "unpaired_electrons": 1}], "unpaired_electrons_tried_in_either_method": [1], "starts": {"HSE06": 4, "r²SCAN": 15}, "largest_force_ev_per_angstrom": 0.022, "relaxed_positions_of_atoms_that_moved_over_0.15_angstrom": {"Nb4": [5.28, 5.43, -1.14], "Nb5": [4.82, 3.94, 1.87], "Nb6": [2.34, 2.35, 2.07], "Nb9": [4.74, 3.17, 8.33], "Nb10": [9.11, 1.16, 11.76], "Nb13": [8.54, 5.2, 3.03], "Nb16": [5.5, 1.76, 11.2], "Nb17": [7.98, 2.19, 3.5], "Nb18": [3.44, 7.31, 1.48], "Nb21": [7.99, 1.9, 8.28], "Nb23": [0.72, 10.73, 2.78], "Nb26": [10.39, 8.07, 3.51], "Nb29": [3.53, 10.74, 1.14], "O30": [5.14, 7.72, 2.73], "O31": [10.09, 5.86, 3.9], "O34": [8.82, 1.63, 9.86], "O35": [7.4, 10.69, 5.31], "O37": [0.95, 5.11, 4.22], "O40": [8.38, 3.84, 8.0], "O41": [12.64, 10.23, 8.61], "O42": [7.11, 1.24, 11.83], "O43": [10.83, 3.59, 5.76], "O45": [4.28, 2.07, 1.14], "O46": [5.84, 4.77, 9.0], "O47": [11.67, 12.21, 1.98], "O48": [2.14, 9.7, 2.3], "O49": [7.85, 3.97, 4.6], "O50": [4.89, 11.92, 11.47], "O51": [-0.26, 7.39, 4.45], "O52": [6.5, 3.51, 2.44], "O55": [8.41, 5.04, 1.15], "O56": [8.62, 1.01, 4.73], "O59": [3.59, 4.37, 7.66], "O61": [10.79, 2.15, 11.63], "O64": [6.51, 2.99, 7.09], "O65": [7.19, 0.26, 7.51], "O66": [2.71, 3.98, 1.06], "O67": [3.43, 7.04, 5.26], "O70": [5.69, 5.71, 5.96], "O72": [4.71, 11.26, 5.17], "O75": [8.86, 7.21, 2.23], "O77": [0.68, 2.66, 2.87], "O79": [6.22, 2.03, 9.41], "O80": [4.43, 9.17, 12.45], "O81": [9.62, 3.53, 3.1], "O83": [4.23, 1.63, 7.28], "O84": [4.51, 5.2, 3.33], "O85": [11.35, 7.5, 1.94], "O89": [3.58, 2.88, 3.25], "O90": [4.57, 5.86, 0.85], "O91": [8.52, 1.45, 1.96], "O92": [0.92, 11.3, 4.48], "O93": [7.06, 7.97, 0.86], "O96": [5.43, 3.79, -0.13], "O99": [9.9, 11.31, 11.92], "O101": [11.02, 9.84, 3.32], "O102": [1.43, 8.76, 5.6], "O104": [8.29, 6.78, 6.53], "Pb105": [7.47, 4.87, 6.45]}}, {"charge": "−1", "unpaired_electrons": 0, "lowest_of_the_charges_tried_at_fermi_levels": "above 0.89 eV and below 2.37 eV", "formation_energy_in_r2scan_ev": 8.99, "correction_included_in_hse06_ev": -0.03, "bonds_of_the_added_Pb": "O at 2.03, O at 2.04, O at 2.13, O at 2.14, O at 2.19 Å", "unpaired_electrons_tried_in_either_method": [0], "starts": {"HSE06": 1, "r²SCAN": 12}, "largest_force_ev_per_angstrom": 0.024, "relaxed_positions_of_atoms_that_moved_over_0.15_angstrom": {"Nb5": [4.8, 3.97, 1.88], "Nb6": [2.33, 2.34, 2.04], "Nb10": [9.09, 1.25, 11.73], "Nb13": [8.53, 5.22, 3.07], "Nb17": [7.97, 2.23, 3.5], "Nb18": [3.44, 7.36, 1.49], "Nb23": [0.76, 10.71, 2.73], "Nb26": [10.4, 8.07, 3.49], "Nb29": [3.55, 10.76, 1.1], "O31": [10.07, 5.86, 3.93], "O35": [7.36, 10.74, 5.29], "O37": [0.94, 5.11, 4.21], "O40": [8.6, 3.87, 7.9], "O41": [12.6, 10.21, 8.61], "O43": [10.88, 3.53, 5.73], "O45": [4.29, 2.08, 1.13], "O47": [11.66, 12.21, 1.97], "O48": [2.19, 9.67, 2.27], "O49": [7.84, 4.0, 4.61], "O51": [-0.27, 7.39, 4.44], "O52": [6.48, 3.54, 2.43], "O55": [8.41, 5.05, 1.17], "O56": [8.59, 1.06, 4.75], "O61": [10.8, 2.2, 11.65], "O64": [6.33, 3.03, 7.05], "O65": [7.13, 0.42, 7.43], "O66": [2.72, 3.98, 1.04], "O67": [3.43, 7.03, 5.26], "O75": [8.86, 7.24, 2.24], "O77": [0.68, 2.67, 2.82], "O80": [4.47, 9.19, 12.4], "O81": [9.61, 3.54, 3.1], "O84": [4.51, 5.21, 3.35], "O86": [6.28, 1.16, 3.54], "O90": [4.54, 5.9, 0.87], "O91": [8.5, 1.49, 1.95], "O93": [7.07, 7.99, 0.87], "O96": [5.44, 3.84, -0.11], "O99": [9.86, 11.39, 11.84], "O101": [11.06, 9.82, 3.25], "O104": [8.28, 6.81, 6.54], "Pb105": [7.46, 4.84, 6.54]}}, {"charge": "−2", "unpaired_electrons": 1, "carriers": "on or beside the defect", "formation_energy_in_r2scan_ev": 11.01, "correction_included_in_hse06_ev": -0.02, "bonds_of_the_added_Pb": "O at 2.18, O at 2.19, O at 2.27, O at 2.31, O at 2.34 Å", "atoms_with_most_spin": [{"atom": "Pb105", "spin": 0.29}, {"atom": "O40", "spin": 0.26, "from_the_added_atom_angstrom": 2.2, "bonds": "Nb at 1.84, Pb at 2.19 Å"}, {"atom": "O104", "spin": 0.12, "from_the_added_atom_angstrom": 2.3, "bonds": "Nb at 1.79, Pb at 2.27 Å"}, {"atom": "O70", "spin": 0.1, "from_the_added_atom_angstrom": 2.2, "bonds": "Nb at 1.80, Pb at 2.18 Å"}], "unpaired_electrons_tried_in_either_method": [1], "starts": {"HSE06": 1, "r²SCAN": 18}, "largest_force_ev_per_angstrom": 0.017, "relaxed_positions_of_atoms_that_moved_over_0.15_angstrom": {"Nb5": [4.74, 3.96, 1.89], "Nb6": [2.28, 2.34, 2.03], "Nb10": [9.02, 1.11, 11.76], "Nb13": [8.55, 5.21, 3.04], "Nb17": [7.92, 2.23, 3.48], "Nb18": [3.47, 7.38, 1.52], "Nb21": [7.98, 2.01, 8.3], "Nb23": [0.78, 10.72, 2.71], "Nb26": [10.41, 8.07, 3.47], "Nb29": [3.54, 10.75, 1.09], "O30": [5.13, 7.75, 2.71], "O31": [10.07, 5.88, 3.95], "O32": [2.25, 11.07, 11.61], "O34": [8.72, 1.42, 9.87], "O35": [7.38, 10.69, 5.25], "O37": [0.95, 5.11, 4.22], "O40": [8.62, 3.73, 8.22], "O42": [7.04, 1.28, 11.83], "O43": [10.79, 3.61, 5.77], "O47": [11.64, 12.22, 1.98], "O48": [2.2, 9.65, 2.26], "O49": [7.77, 3.95, 4.47], "O50": [4.85, 11.93, 11.41], "O51": [-0.25, 7.4, 4.42], "O52": [6.4, 3.45, 2.38], "O55": [8.42, 5.02, 1.16], "O56": [8.61, 1.07, 4.71], "O61": [10.73, 2.08, 11.58], "O64": [6.36, 3.05, 7.08], "O66": [2.66, 3.97, 1.03], "O67": [3.45, 6.99, 5.24], "O75": [8.87, 7.22, 2.21], "O77": [0.65, 2.64, 2.89], "O80": [4.47, 9.2, 12.38], "O81": [9.66, 3.56, 3.09], "O84": [4.55, 5.19, 3.36], "O90": [4.51, 5.9, 0.87], "O91": [8.48, 1.54, 1.91], "O93": [7.09, 7.99, 0.84], "O95": [8.68, 8.49, 4.22], "O96": [5.38, 3.83, -0.11], "O99": [9.78, 11.24, 12.03], "O101": [11.08, 9.83, 3.23], "O104": [8.4, 7.06, 6.54], "Pb105": [7.72, 4.89, 6.58]}}, {"charge": "−3", "unpaired_electrons": 0, "carriers": "on or beside the defect", "lowest_of_the_charges_tried_at_fermi_levels": "above 2.37 eV", "formation_energy_in_r2scan_ev": 12.34, "correction_included_in_hse06_ev": 0.04, "bonds_of_the_added_Pb": "O at 2.37, O at 2.42, O at 2.44, O at 2.45, O at 2.51 Å", "unpaired_electrons_tried_in_either_method": [0, 2], "starts": {"HSE06": 1, "r²SCAN": 20}, "largest_force_ev_per_angstrom": 0.038, "relaxed_positions_of_atoms_that_moved_over_0.15_angstrom": {"Nb1": [0.76, 10.25, 6.03], "Nb5": [4.69, 4.0, 1.92], "Nb10": [8.91, 0.88, 11.79], "Nb12": [5.2, 6.56, 4.6], "Nb13": [8.57, 5.23, 3.02], "Nb14": [8.88, 11.67, 6.45], "Nb16": [5.35, 1.83, 11.23], "Nb17": [7.9, 2.26, 3.42], "Nb18": [3.5, 7.49, 1.58], "Nb20": [0.77, 7.03, 11.43], "Nb21": [7.93, 1.86, 8.43], "Nb23": [0.9, 10.65, 2.53], "Nb26": [10.45, 8.07, 3.44], "Nb27": [7.58, 8.69, 6.24], "Nb28": [1.32, 9.91, 9.61], "Nb29": [3.57, 10.72, 1.12], "O30": [5.1, 7.81, 2.68], "O31": [10.07, 5.9, 3.95], "O32": [2.07, 10.99, 12.16], "O34": [8.55, 0.91, 9.9], "O35": [7.4, 10.68, 5.2], "O37": [0.93, 5.09, 4.25], "O40": [8.6, 3.48, 8.58], "O41": [12.34, 10.07, 8.4], "O42": [6.94, 1.21, 11.88], "O43": [10.68, 3.66, 5.81], "O47": [11.62, 12.36, 2.13], "O48": [2.42, 9.52, 2.38], "O49": [7.74, 3.97, 4.34], "O50": [4.7, 11.98, 11.41], "O51": [-0.22, 7.42, 4.39], "O52": [6.33, 3.42, 2.33], "O53": [10.77, 10.79, 6.16], "O54": [2.19, 0.45, 2.05], "O55": [8.43, 5.01, 1.15], "O56": [8.64, 1.14, 4.66], "O57": [9.42, 1.09, 7.37], "O60": [12.95, 12.09, 10.38], "O61": [10.68, 1.72, 11.43], "O64": [6.36, 3.1, 7.12], "O65": [7.04, 0.56, 7.13], "O66": [2.63, 3.96, 1.03], "O68": [3.07, 9.34, 9.57], "O75": [8.89, 7.22, 2.18], "O76": [12.16, 9.31, 11.3], "O77": [0.64, 2.63, 2.99], "O79": [6.14, 2.07, 9.44], "O81": [9.71, 3.59, 3.07], "O84": [4.61, 5.21, 3.39], "O88": [1.68, 2.32, 11.7], "O91": [8.46, 1.62, 1.81], "O93": [7.1, 8.02, 0.84], "O95": [8.73, 8.55, 4.14], "O96": [5.31, 3.84, -0.09], "O99": [9.59, 11.02, 12.32], "O101": [11.22, 9.79, 3.09], "O103": [8.63, 9.91, 7.22], "O104": [8.51, 7.24, 6.52], "Pb105": [8.0, 4.86, 6.68]}}], "notes_on_the_results": {"warnings": ["A later check found that this learned potential's quench tends to leave Nb₂O₅ too open. We haven't tested how that affects the defects."]}}